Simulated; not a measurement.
{"formula": "SrNH", "space_group": "Pnma", "property": "point defect", "of": {"defect": "Na on Sr's site"}, "method": {"name": "r²SCAN supercell at one k-point, searched from several starting structures in PBEsol, corrected for its size, and set against HSE06's band edges", "program": "VASP 6.6.1, with our DFT code for the band edges and the permittivity, and pydefect 0.10.1 for the correction", "known_error": "Twenty-four acceptors' levels were 0.26 eV from measured ones on average, and mostly too deep; formation energies were 0.5 eV off for Schottky and Frenkel pairs, nearly all in halides, and a like calculation of neutral oxygen vacancies was 0.8 eV off."}, "notes": ["Charges from +1 to −1 were calculated, in a supercell of 72 atoms whose images lie 10.2 Å apart. There, at one mean-value k-point, away from Γ, VASP relaxed ten defect structures with PBEsol, and then, with r²SCAN, the best at each charge that the defect held. A relaxation stops, often at its first step in the second functional, once it is predicted to gain under 4 meV more in the first or 8 meV in the second, and that gain is counted. One that runs out of steps may have up to 50 meV left. The size correction (after Kumagai and Oba) uses a static permittivity of 18 to 45 by axis.", "The remaining notes are on the crystal's structure and ground state.", "The gap in r²SCAN is typically 20 to 30% too narrow, by our tests."], "caution": "Some of these results are doubtful; see the notes after them.", "values": {"host_band_gap_eV": 3.17, "stable_charges": [1, -1], "further_charges_may_be_stable": true, "transition_levels": [{"charges": "+1/-1", "above_valence_band_eV": 0.33, "below_conduction_band_eV": 2.85}], "formation_energy_with_fermi_level_at_valence_band_top_eV": {"+1": 1.88, "-1": 2.53}, "formation_energy_with_fermi_level_in_mid_gap_eV": 0.95, "growth_for_these_energies": {"favours_the_defect": "most", "chemical_potentials_from_elements_at_0_K_eV": {"Na": 0.0, "Sr": -0.72}, "in_equilibrium_with": ["H₂ gas at 1000 K and 1 bar", "N₂ gas at 1000 K and 1 bar", "elemental Na"]}}, "structure": {"cell": {"a": 7.535, "b": 3.945, "c": 5.6}, "sites": [["Sr", "4c", 0.1472, 0.25, 0.1918], ["N", "4c", 0.1156, 0.25, 0.7371], ["H", "4c", 0.018, 0.25, 0.6084]], "relaxed_in": "r²SCAN", "starting_structure": "a calculated one from the Materials Project"}, "ground_state": {"method": "r²SCAN", "program": "our DFT code", "energy_above_hull_meV_per_atom": 0, "magnetic_order": "none"}, "notes_on_the_results": {"notes": ["Aligned by the mean electrostatic potential, HSE06's valence-band top lies 0.55 eV below r²SCAN's, and its conduction-band bottom 0.23 eV above r²SCAN's, whose gap is 2.38 eV with the supercell's settings. Unless it is said below, a deep level stays put while those edges move, so its depth changes by that edge's shift.", "The level (+1/−1) takes more than one electron at once, but there the charge 0 lies 0.09 eV higher with its hole self-trapped (and its self-interaction taken out), so near that a negative U isn't shown.", "At a charge of −1, it has 7 H at 2.44 to 3.32 Å, 3 N at 2.45 to 2.54 Å and 2 Sr at 3.39 Å, where Sr had 4 H at 2.53 to 3.41 Å and 6 N at 2.56 to 3.06 Å (of which 3 N are now 3.33 to 3.51 Å away), and lies 0.5 Å off the site. At a charge of +1, it has 4 H at 2.22 to 2.57 Å and 3 N at 2.29 to 2.49 Å, where Sr had 3 H at 2.53 to 2.59 Å and 6 N at 2.56 to 3.06 Å (of which 3 N are now 3.40 to 3.51 Å away), and lies 0.5 Å off the site, and one N atom has moved 3.3 Å off its site, and two N have formed a bond of 1.25 Å.", "The following capture's numbers are only for information, and aren't settled, since one of its two states is never stable. At a charge of 0 the defect can capture an electron from the conduction-band bottom, which frees 2.93 eV. The atoms then move, by 2.2 amu^½ Å in mass-weighted distance, and give 0.74 eV to phonons, so the emission peaks at 2.19 eV. Of that relaxation, 0.34 eV is the correction for the cell's size, mostly for the ions' polarisation beyond it. The motion and its forces are only those within the cell. By the forces that set off that motion, the phonons' mean energy is 59 meV, and so the Huang–Rhys factor is 12. That makes the band 0.49 eV wide at half its height in the cold, and 0.55 eV at 300 K. The two states' parabolas cross 1.6 eV up, which is the classical barrier to capture without light. Any error in HSE06's gap passes into these energies. This capture is at the level (0/−1), 0.24 eV above the valence-band top and 2.93 eV below the conduction-band bottom. That isn't among the levels above, since the state at a charge of 0 misses being stable by 0.09 eV where it comes nearest. In that state the hole traps itself. 60% of its orbital is on one N. The N's bond to H, of 1.03 Å, hardly changes, and its 5 bonds to Sr, of 2.63 to 2.97 Å, lengthen by between 0.07 and 0.12 Å. Farther out, two H at 2.86 Å move most, by 0.13 to 0.17 Å.", "With the Fermi level at the valence-band top, the formation energy is 2.29 eV at a charge of 0. By these runs that charge is never stable.", "H₂ and N₂ are taken as no richer than at 1000 K and 1 bar, and all else is at 0 K. With the Fermi level less than 0.64 eV below the conduction-band bottom its energy is below zero, so it would form until it had pushed the Fermi level back.", "The level (+1/−1) lies inside r²SCAN's own valence band, and would leave the gap if it moved with that edge to HSE06's. This Na has no valence electron left to give once the defect's charge is −1, so at +1 the further holes are on the host's atoms. Only the nearest neighbours are listed, so longer bonds may be left out. HSE06 often makes so wide a gap too narrow, by a few tenths of an eV or, in the widest, by over 2 eV, so levels may lie further from one edge or both than is given, and one just inside the true gap may be missed. The edges' error also passes into the formation energies of charged states, and of those with a shallow or localised carrier.", "The remaining notes are on the crystal's structure and ground state.", "Learned potentials relaxed some other structures of this formula and put them higher, and DFT didn't calculate them, so one may still be lower."]}, "run_times": {"this_property": ["Our DFT code, r²SCAN single point (12 atoms, 48 k-points): 6 s on 4 vCPUs (Intel Xeon).", "Our DFT code, HSE06 single point with band energies (12 atoms, 64 k-points, bands at 1 k-point): 32 s on 16 vCPUs (AMD EPYC).", "Our DFT code, r²SCAN single point with band energies (12 atoms, 108 k-points, bands at 4 k-points): 8 s on 4 vCPUs (Intel Xeon).", "Our DFT code, r²SCAN DFPT Γ-point phonons, permittivity and Born charges with their ground state (12 atoms, 96 k-points, further k-points of its own for the field's response): 24 s on 16 vCPUs (AMD EPYC).", "pydefect, finite-size charge corrections, 19 runs: 2 to 6 s each on 4 vCPUs, summing to 66 s.", "Its runs, timed or not, include those on the perfect crystal, and any on an element, but not those behind its hull of competing phases."]}}